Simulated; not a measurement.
{"formula": "Rb4Fe2O5", "space_group": "C2/c", "property": "surface energy and band edges", "of": {"face": "(0 1 0)", "termination": "Rb, with Rb at 0.27 Å and 2 O at 0.97 Å beneath it as cut"}, "method": {"name": "r²SCAN+U (U = 2.5 eV on Fe) on a slab, with HSE06 for the band edges that are marked so", "program": "dft", "known_error": "Magnets with a gap are untested, and on ten faces of other crystals ionisation energies were on average 0.8 eV too low in r²SCAN and 0.4 eV off in HSE06, and up to 1.7 and 1.1 too low. No slab in those tests had a U."}, "notes": ["The slab was started in the crystal's magnetic order, and no other was tried at the face.", "The moments are sizes, for each element's outermost atoms, however deep those lie. Each is within a sphere whose radius is about 0.4 of its atom's shortest bond, so a change in that bond at the face changes the value by that alone.", "The cut breaks 24.0 Rb–O (2.74 to 3.29 Å) bonds per nm², for the two new faces together.", "With a U, the d or f electrons at a face may have several states, and no other was sought.", "The slab is bare and stoichiometric. A learned potential (PET-OMat) chose its cut and starting positions, from which r²SCAN+U relaxed it, with its middle held. A reconstruction may have been missed.", "The remaining notes are on the crystal's structure and ground state.", "In our tests on oxides, the gap in r²SCAN with a U missed measured ones by 0.5 eV on average, and was about as often too wide as too narrow.", "r²SCAN+U can choose the wrong magnetic order, or give one to a crystal that really has none."], "caution": "The crystal's structure or ground state is in some doubt; see the notes after the results.", "values": {"surface_energy_J_per_m2": 0.52, "ionisation_energy_eV": 2.84, "electron_affinity_eV": -0.06, "ionisation_energy_hse06_eV": 3.52, "electron_affinity_hse06_eV": -0.32, "tensile_surface_stress_averaged_over_directions_N_per_m": 0.6, "outer_atoms_move_out_from_slab_middle_A": {"Rb": -0.4}, "moment_within_spheres_of_topmost_atoms_μB": {"Fe": 3.56}, "their_moment_within_spheres_in_the_crystal_μB": {"Fe": 3.6}}, "structure": {"cell": {"a": 7.122, "b": 17.53, "c": 7.255, "beta": 104.42}, "sites": [["Rb", "4e", 0, 0.0216, 0.25], ["Rb", "4e", 0, 0.4632, 0.25], ["Rb", "8f", 0.1466, 0.3211, 0.6133], ["Fe", "8f", 0.1494, 0.1549, 0.9032], ["O", "4c", 0.25, 0.25, 0], ["O", "8f", 0.1284, 0.1481, 0.6324], ["O", "8f", 0.2172, 0.4228, 0.9578]], "relaxed_in": "r²SCAN+U (U = 2.5 eV on Fe)", "starting_structure": "a calculated one from the Materials Project", "slab": {"atoms": 66, "thickness_A": 26.3, "surface_cell": {"a": 7.12, "b": 7.25, "gamma": 104.4}}}, "ground_state": {"method": "r²SCAN+U", "program": "dft", "energy_above_hull_meV_per_atom": 0, "magnetic_order": "antiferromagnetic"}, "notes_on_the_results": {"notes": ["The remaining notes are on the crystal's structure and ground state.", "Learned potentials relaxed some other structures of this formula and put them higher, and DFT didn't calculate them, so one may still be lower."]}, "run_times": {"this_property": ["The learned potential PET-OMat, first guess at the structure, which DFT may not use (22 atoms): 9 s on 4 vCPUs (AMD EPYC).", "The learned potential PET-OMat, screening and relaxations of candidate slabs, 4 runs: from 93 s (at most 96 atoms, 1 face) to 13 min (at most 96 atoms, 14 faces) on 16 vCPUs (AMD EPYC), summing to 18 min.", "r²SCAN+U relaxation in a fixed cell, 6 runs (spin-polarised, cell with vacuum): from 48 s (44 atoms, 9 k-points, 5 steps) to 2.6 min (132 atoms, 2 k-points, 6 steps) on 16 vCPUs (AMD EPYC), summing to 9.3 min.", "r²SCAN+U single point, 12 runs (spin-polarised): from 14 s (22 atoms, 3×3×3 k-mesh) to 3.0 min (132 atoms, 6 k-points, cell with vacuum) on 16 vCPUs (AMD EPYC), summing to 12 min.", "r²SCAN+U single point with band energies, 3 runs (spin-polarised, cell with vacuum): from 2.6 min (66 atoms, 9 k-points, bands at 20 k-points) to 12 min (132 atoms, 6 k-points, bands at 14 k-points) on 16 vCPUs (AMD EPYC), summing to 18 min.", "r²SCAN+U single point with band energies (22 atoms, 20 k-points, bands at 1 k-point, spin-polarised): 31 s on 4 vCPUs (AMD EPYC).", "HSE06 single point with band energies (22 atoms, 20 k-points, bands at 1 k-point, spin-polarised): 62 s on 16 vCPUs (AMD EPYC).", "HSE06 single point, 3 runs (spin-polarised, cell with vacuum): from 1.7 min (44 atoms, 4 k-points) to 5.8 min (88 atoms, 2 k-points) on 16 vCPUs (AMD EPYC), summing to 9.7 min.", "Together these used 18 vCPU-hours.", "These runs were for 3 cuts of its faces together."]}}